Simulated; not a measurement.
{"formula": "Y2PdPt", "space_group": "P2_1/m", "property": "relaxed structure and formation energy", "method": {"name": "r²SCAN", "program": "our DFT code", "known_error": "On alloys and other crystals with few anions or none in our tests, it missed measured formation enthalpies by 0.05 eV per atom and volumes by 1.5% on average. Its competing phases and elements may have used any of our builds. Put on one zero, their energies agreed within 0.13 meV per atom in nine of ten, but about one magnetic run in fifty ended in another state."}, "notes": ["A learned potential took the relaxation's first steps, and DFT finished it. No distortion of lower symmetry was looked for, except any that an order of spins or orbitals brings, so the crystal may be unstable against one.", "The values with spin–orbit coupling rest on a further run, with no atom moved. All the others leave it out. In our tests on six compounds, our DFT code and VASP differed by 0.01 eV per atom on average in the coupling's effect on the formation energy.", "The hull is built from a list of measured and predicted phases of these elements, in the same method. Most of those were relaxed by a learned potential and then loosely by DFT, which in a few left the potential's cell as it was.", "In our tests the cohesive energies of 22 transition metals missed by 0.4 eV per atom on average, and a compound carries its elements' errors in proportion.", "The states at the Fermi level are averaged over about 0.1 eV.", "A label such as Y1 counts that element's sites, in the structure's order.", "The formation energy is relative to hcp Y (ferromagnetic in r²SCAN, unlike the real metal; the moments lower that metal by about 40 meV per Y atom), fcc Pd (ferromagnetic in r²SCAN, unlike the real metal; the moments lower that metal by about 10 meV per Pd atom) and fcc Pt."], "values": {"formation_energy_eV_per_atom": -1.144, "energy_above_hull_meV_per_atom": 0, "cohesive_energy_eV_per_atom": 5.65, "band_gap_eV": 0.0, "states_at_fermi_level_per_eV_per_atom": 0.65, "unenhanced_sommerfeld_coefficient_mJ_per_K2_per_mol_of_atoms": 1.53, "density_g_per_cm3": 8.97, "volume_Å3_per_atom": 22.2, "magnetic_order": "none", "formation_energy_with_spin_orbit_eV_per_atom": -1.128, "band_gap_with_spin_orbit_eV": 0.0, "states_at_fermi_level_with_spin_orbit_per_eV_per_atom": 0.64, "dimensions_of_bonding": 3, "is_polar": false, "nearest_neighbours_Å": {"Pd–Pt": 2.89, "Y–Pd": 2.9, "Y–Pt": 2.91}, "neighbours": {"Y1": "4 Pt (1 at 2.91, 2 at 2.97 and 1 at 3.01 Å), 3 Pd (2 at 2.99 and 1 at 3.02 Å) and 8 Y at 3.68 to 3.81 Å", "Y2": "4 Pd (1 at 2.90, 2 at 2.99 and 1 at 3.00 Å), 3 Pt (2 at 2.97 and 1 at 2.99 Å) and 8 Y at 3.63 to 3.82 Å", "Pd": "2 Pt at 2.89 Å and 7 Y at 2.90 to 3.02 Å", "Pt": "2 Pd at 2.89 Å and 7 Y at 2.91 to 3.01 Å"}, "lowest_mixture_of_other_formulas": [{"formula": "Y3Pd2Pt", "space_group": "P2_1/m", "share_of_atoms": 0.6, "formation_energy_eV_per_atom": -1.073, "structure_is_by_analogy": true}, {"formula": "Y4PdPt3", "space_group": "Pm", "share_of_atoms": 0.4, "formation_energy_eV_per_atom": -1.251, "structure_is_from": "OQMD"}], "energy_above_that_mixture_meV_per_atom": 0}, "structure": {"cell": {"a": 5.577, "b": 4.504, "c": 7.511, "beta": 109.75}, "sites": [["Y", "2e", 0.2223, 0.25, 0.4338], ["Y", "2e", 0.2287, 0.25, 0.9284], ["Pd", "2e", 0.6771, 0.25, 0.7942], ["Pt", "2e", 0.6676, 0.25, 0.2924]], "relaxed_in": "r²SCAN", "before_relaxation": {"source": "a calculated one from the Open Quantum Materials Database", "space_group": "P2_1/m", "cell": {"a": 5.605, "b": 4.528, "c": 7.517, "beta": 109.64}, "sites": [["Y", "2e", 0.2207, 0.25, 0.4335], ["Y", "2e", 0.2272, 0.25, 0.9281], ["Pd", "2e", 0.6772, 0.25, 0.7941], ["Pt", "2e", 0.6685, 0.25, 0.2925]]}}, "notes_on_the_results": {"notes": ["Another structure of this formula, one built by analogy with a form of Dy₂PdPt, in space group Pmc2_1, lies 3 meV per atom below the crystal, which counts as a tie, and has nearly the same volume.", "The relaxed crystal is itself among the listed phases, one from Alexandria.", "No lower state came from starting with parallel or opposed spins."]}, "run_times": {"relaxation_and_ground_state": ["The learned potential PET-MAD, first guess at the structure, which DFT may not use (8 atoms): 12 s on 4 vCPUs (Intel Xeon).", "Our DFT code, r²SCAN single point, 9 runs (8 atoms): from 10 s (200 k-points, light settings) to 33 s (200 k-points, spin-polarised, light settings) on 4 vCPUs, summing to 3.3 min.", "Our DFT code, r²SCAN single point, 3 runs: from 11 s (8 atoms, 490 k-points) to 15 s (16 atoms, 100 k-points, spin-polarised, light settings) on 16 vCPUs (AMD EPYC), summing to 40 s.", "Our DFT code, r²SCAN relaxation, 2 runs (8 atoms, 5 steps): 11 s (210 k-points) and 15 s (490 k-points) on 16 vCPUs (AMD EPYC).", "Our DFT code, r²SCAN single point with band energies (8 atoms, 240 k-points, bands at 356 k-points): 11 s on 16 vCPUs (AMD EPYC).", "Our DFT code, r²SCAN single point with density of states (8 atoms, 96 k-points, 768-point k-mesh for the density of states): 8 s on 16 vCPUs (AMD EPYC).", "Our DFT code, r²SCAN+SOC single point with density of states (8 atoms, 96 k-points, 768-point k-mesh for the density of states): 24 s on 16 vCPUs (AMD EPYC).", "Together these used 43 vCPU-minutes."]}}